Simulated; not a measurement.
{"formula": "Rb2K2OI2", "space_group": "I4/mmm", "property": "spin–orbit splittings at the band edges", "method": {"name": "r²SCAN with spin–orbit coupling", "program": "dft", "known_error": "In our tests on 11 semiconductors with no atom heavier than tellurium, r²SCAN's split-off energies were typically 5% under the measured ones (in Carrier and Wei, arXiv:cond-mat/0403409), while its gaps are usually too narrow, and its spin splittings have had only one test against measurement (Sakano et al., arXiv:1205.3005)."}, "notes": ["The bands, and so the gap, were made self-consistent with spin–orbit coupling, with no atom moved.", "The crystal has an inversion, which with time reversal keeps every level twofold, so no band's spins are split.", "The remaining notes are on the crystal's structure and ground state.", "The gap in r²SCAN+rVV10 is typically 20 to 30% too narrow, by our tests."], "values": {"r²SCAN_gap_without_the_coupling_eV": 1.73, "r²SCAN_gap_with_the_coupling_eV": 1.72, "valence_top_at": "Γ", "conduction_bottom_at": "Γ", "valence_spin_splitting_meV": 0, "valence_spin_splitting_coefficient_α_eV_Å": 0, "conduction_spin_splitting_meV": 0, "conduction_spin_splitting_coefficient_α_eV_Å": 0}, "structure": {"cell": {"a": 5.289, "c": 17.948}, "sites": [["Rb", "4e", 0, 0, 0.1495], ["K", "4c", 0, 0.5, 0], ["O", "2a", 0, 0, 0], ["I", "4e", 0, 0, 0.3583]], "relaxed_in": "r²SCAN+rVV10", "starting_structure": "a calculated one, made by putting other elements into a structure from the Materials Project or the Crystallography Open Database and relaxing it with the learned potential PET-OMat"}, "ground_state": {"method": "r²SCAN+rVV10", "program": "dft", "energy_above_hull_meV_per_atom": 0, "magnetic_order": "none"}, "notes_on_the_results": {"notes": ["Without the coupling, the valence edge at Γ has three levels within 230 meV. With it, the second pair of levels there lies 17 meV lower than the first, and the third 238 meV lower. The closest fit to one threefold level has a split-off energy of 27 meV. That doesn't count as a value, since unrelated levels can fit so small an energy by chance.", "Without the coupling, the conduction edge isn't a threefold level that lies clear of the other bands, so it gets no split-off energy."]}, "run_times": {"this_property": ["r²SCAN single point, 2 runs (7 atoms): 6 s (147 k-points) and 7 s (36 k-points) on 4 vCPUs.", "r²SCAN single point with band energies, 2 runs (7 atoms, 36 k-points): 5 s (bands at 4 k-points) and 11 s (bands at 49 k-points) on 4 vCPUs (AMD EPYC).", "r²SCAN+SOC single point with band energies (7 atoms, 36 k-points, with a search for the band edges over many further k-points): 7 s on 16 vCPUs (AMD EPYC).", "Together these used 3.8 vCPU-minutes."]}}